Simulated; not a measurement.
{"formula": "MgIn15Sn4", "space_group": "P4/mmm", "property": "plasma frequency and Fermi velocity", "method": {"name": "r²SCAN", "program": "The DFT code and BoltzTraP2 26.3.1", "known_error": "In our tests on 28 metals, its plasma frequencies missed the measured ones by 13% in the median and were mostly too high, most of all in the magnets Fe and FeSn, at 1.7 and 2.6 times the measured."}, "notes": ["BoltzTraP2 interpolated the bands from 5115 irreducible k-points. The sums over the Fermi surface are at 300 K, without spin–orbit coupling. The plasma frequency is Drude's, unscreened. All electrons are taken to have one mean free path λ, which isn't calculated. Correlations that make electrons heavier are left out.", "The remaining notes are on the crystal's structure and ground state.", "r²SCAN puts grey tin, the reference for Sn, about 0.1 eV per atom too far below white tin, the metal (against the real difference in Mehl et al., arXiv:2010.07168). So a metal's formation energy can be about 0.1 eV too high for each Sn atom, as our fit to measured intermetallics also finds, with a wide scatter. That changes its energy above the hull only where elemental Sn is a competing phase."], "structure": {"cell": {"a": 4.489, "c": 25.995}, "sites": [["Mg", "1a", 0, 0, 0], ["In", "1c", 0.5, 0.5, 0], ["In", "2e", 0, 0.5, 0.5], ["In", "2h", 0.5, 0.5, 0.1892], ["In", "2h", 0.5, 0.5, 0.3947], ["In", "4i", 0, 0.5, 0.0928], ["In", "4i", 0, 0.5, 0.2959], ["Sn", "2g", 0, 0, 0.199], ["Sn", "2g", 0, 0, 0.4012]], "relaxed_in": "r²SCAN", "starting_structure": "a calculated one from the Alexandria database"}, "values": {"plasma_frequency_eV": 7.44, "rms_fermi_velocity_1e5_m_per_s": 11.2, "resistivity_times_mean_free_path_1e-16_ohm_m2": 10.6, "lowest_plasma_frequency_eV": 6.2, "highest_plasma_frequency_eV": 7.99, "resistivity_times_mean_free_path_along_best_axis_1e-16_ohm_m2": 9.38, "resistivity_times_mean_free_path_along_worst_axis_1e-16_ohm_m2": 14.2}, "ground_state": {"method": "r²SCAN", "program": "dft", "energy_above_hull_meV_per_atom": 69, "magnetic_order": "none"}, "notes_on_the_results": {"notes": ["The plasma frequency is 7.99 eV in the ab plane and 6.20 along c, with a root mean square of 7.44. On their own k-mesh, these sums have 0.44 states per eV and atom at the Fermi level.", "The resistivity times λ is 9.38 × 10⁻¹⁶ Ω m² in the ab plane and 14.2 along c, with a harmonic mean of 10.6."]}, "run_times": {"this_property": ["r²SCAN single point with band energies, 18 runs (20 atoms, 98 k-points): from 11 s (bands at 28 k-points) to 5.3 min (bands at 1,023 k-points) on 16 vCPUs, summing to 37 min.", "BoltzTraP2, band interpolation and Boltzmann transport, 6 runs (20 atoms, 18 bands): from 9 s (63 irreducible k-points) to 41 s (1,936 irreducible k-points) on 4 vCPUs (Intel Xeon), summing to 1.9 min.", "BoltzTraP2, band interpolation and Boltzmann transport (20 atoms, 18 bands, 5,115 irreducible k-points): 2.2 min on 32 vCPUs (Intel Xeon).", "Together these used 11 vCPU-hours."]}}